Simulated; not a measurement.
{"formula": "NbNiSb", "space_group": "Pnma", "property": "orbital make-up of the electronic states", "method": {"name": "r²SCAN, with Löwdin's projections of the states", "program": "our DFT code", "known_error": "In our tests on 61 crystals, our DFT code and VASP agreed within 0.05 eV on a centre and 1 point on a share nine times in ten, but another choice of orbitals often changes a share by 10 to 60% of itself, and typically moves a centre by 0.1 eV, or by 0.3 for an early metal's d and 0.7 for a metal's p."}, "notes": ["Our DFT code projects the states on free atoms' orbitals, made orthogonal by Löwdin's method, and our own script averages over energy, so counts and shares are approximate.", "A shell's centre is the mean energy of the middle 80% of its filled states, over all its element's atoms, and its marks are the means around their 10% and 90% points. Its count includes its share of the bonds, so a formally empty shell has one too.", "Energies are from the Fermi level, and states are counted down to −12 eV, or −17 for Nb 4d, Sb 5s and Sb 5p. A shell may have gaps between its marks, so its centre is a mean and needn't be a level. Weight in a distant band can pull a mark far out, and the centre too.", "Densities of states are of both spins, and are converged to about 5%, except beside narrow peaks and in dips. Those at the Fermi level are averaged over about 0.1 eV, so beside a steep edge they take in its tail.", "The rest of the states lies in shells that aren't named, such as most elements' outer s, or in no orbital, as between the atoms. Most metals' empty p shells aren't projected on, so their neighbours' counts and shares take in part of that weight.", "These states are calculated without spin–orbit coupling, which would split Sb 5p."], "structure": {"cell": {"a": 6.644, "b": 3.849, "c": 7.763}, "sites": [["Nb", "4c", 0.0032, 0.25, 0.1575], ["Ni", "4c", 0.1948, 0.25, 0.5984], ["Sb", "4c", 0.3145, 0.25, 0.8979]], "relaxed_in": "r²SCAN", "starting_structure": "a calculated one from the Alexandria database"}, "values": {"filled_shells": {"Nb 4d": {"electrons_per_atom": 4.5, "centre_eV": -2.61, "lower_mark_eV": -6.3, "upper_mark_eV": -0.6}, "Ni 3d": {"electrons_per_atom": 9.0, "centre_eV": -2.42, "lower_mark_eV": -4.1, "upper_mark_eV": -1.1}, "Sb 5s": {"electrons_per_atom": 1.5, "centre_eV": -11.11, "lower_mark_eV": -12.3, "upper_mark_eV": -7.4}, "Sb 5p": {"electrons_per_atom": 3.5, "centre_eV": -4.8, "lower_mark_eV": -6.8, "upper_mark_eV": -2.0}}, "states_at_the_fermi_level_per_eV_per_atom": 0.12, "mean_states_per_eV_per_atom_in_ranges_from_the_fermi_level": {"−1.5 to 0 eV": 0.68, "−0.3 to 0 eV": 0.25, "0 to 0.3 eV": 0.27, "0 to 1.5 eV": 0.78}, "shares_at_the_fermi_level_percent": {"Nb 4d": 64, "Ni 3d": 23, "Sb 5p": 7, "Sb 5s": 1, "the rest": 4}, "states_at_the_fermi_level_per_eV_per_atom_of_its_element": {"Nb 4d": 0.22, "Ni 3d": 0.081, "Sb 5s": 0.004, "Sb 5p": 0.025}}, "ground_state": {"method": "r²SCAN", "program": "our DFT code", "energy_above_hull_meV_per_atom": 90, "magnetic_order": "none"}, "notes_on_the_results": {"notes": ["Within 1.5 eV of the Fermi level the density of states, per eV and atom and averaged over about 0.1 eV, is highest (1.12) at the upper end of that range. Within 1.5 eV of the Fermi level it is lowest (0.091) at −0.05 eV."]}, "run_times": {"this_property": ["Our DFT code, r²SCAN single point with density of states (12 atoms, 270 k-points, 1,530-point k-mesh for the density of states): 35 s on 16 vCPUs (AMD EPYC)."]}}